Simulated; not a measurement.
{"formula": "CrPSe2S2", "space_group": "C2/m", "property": "effective masses", "method": {"name": "r²SCAN+rVV10 without spin–orbit coupling or phonons, as the bare bands' conductivity masses, averaged over each edge's carriers at 300 K", "program": "The DFT code and BoltzTraP2 26.3.1", "known_error": "We have no test on magnets, whose masses depend strongly on the functional."}, "notes": ["The layers lie in the ab plane.", "A carrier's mass is the harmonic mean over directions.", "The distance to the next band is the least at one k-point, among the states within 0.1 eV of the edge.", "The moments are held in their order, which a real crystal may have lost at 300 K. Another order, even of nearly the same energy, can halve or double a heavy mass.", "Values are capped at 50 mₑ. A heavier mass is only rough, and the interpolation's noise can make it far too light.", "The remaining notes are on the crystal's structure and ground state.", "Without a U, the gap in r²SCAN+rVV10 of a compound with moments on an open d shell can be several times too narrow.", "r²SCAN+rVV10 can choose the wrong magnetic order, or give one to a crystal that really has none."], "caution": "Some of these results are doubtful; see the notes after them.", "structure": {"cell": {"a": 11.099, "b": 7.341, "c": 6.447, "beta": 91.85}, "sites": [["Cr", "4g", 0, 0.2468, 0], ["P", "4i", 0.2056, 0, 0.8374], ["Se", "8j", 0.1331, 0.2459, 0.6927], ["S", "4i", 0.1278, 0, 0.1295], ["S", "4i", 0.394, 0, 0.8208]], "relaxed_in": "r²SCAN+rVV10", "starting_structure": "a calculated one, made by putting other elements into a structure from the Materials Project or the Crystallography Open Database and relaxing it with the learned potential PET-OMat"}, "values": {"electron_mass_mₑ": 0.81, "electron_masses_by_direction_mₑ": {"along b": 0.48, "at 2° from the normal to the bc plane": 0.73, "at 2° from c": 3.7}, "electron_mass_within_layers_mₑ": 0.58, "electron_density_of_states_mass_mₑ": 1.2, "effective_density_of_conduction_states_at_300_K_per_cm3": 3.2e+19, "distance_to_the_next_conduction_band_of_its_spin_eV": 0.01, "hole_mass_mₑ": 1.0, "hole_masses_by_direction_mₑ": {"along b": 0.46, "along a": 1.3, "along c": "over 50"}, "hole_mass_within_layers_mₑ": 0.67, "hole_density_of_states_mass_mₑ": 1.6, "effective_density_of_valence_states_at_300_K_per_cm3": 4.8e+19, "distance_to_the_next_valence_band_of_its_spin_eV": 0.07}, "ground_state": {"method": "r²SCAN+rVV10", "program": "dft", "energy_above_hull_meV_per_atom": 22, "magnetic_order": "antiferromagnetic"}, "notes_on_the_results": {"notes": ["Holes: 0.46 mₑ along b, 1.27 along a and 50 along c, with a harmonic mean of 1.00. Within the layers the mass runs from 0.46 mₑ along b to 1.27 along a, with a harmonic mean of 0.67. Their density-of-states mass, with all bands and valleys, is 1.55 mₑ. At the edge's own wavevector, the next band of its spin lies 0.14 eV lower. Among the states within 0.1 eV of the edge, that vertical distance falls to about 0.07 eV.", "The gap of these bands, 0.79 eV, is well under HSE06's, 1.46, but HSE06 can overstate the gaps of such compounds, so either may be the nearer.", "The magnetic cell is twice as large as the crystal's primitive cell. That folds the bands, so the next band can be the same one, brought from another wavevector.", "The remaining notes are on the crystal's structure and ground state.", "The crystal lies 22 meV per atom above another structure of this formula, one from OQMD in space group C2/m too but with its atoms arranged differently."]}, "run_times": {"this_property": ["r²SCAN+rVV10 single point with band energies, 7 runs (24 atoms, 80 k-points, spin-polarised): from 15 s (bands at 1 k-point) to 4.3 min (bands at 320 k-points) on 16 vCPUs (AMD EPYC), summing to 13 min.", "BoltzTraP2, band interpolation and Boltzmann transport (24 atoms, 8 bands, 597 irreducible k-points): 12 s on 4 vCPUs (AMD EPYC).", "Together these used 3.5 vCPU-hours."]}}